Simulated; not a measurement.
{"formula": "PdSn2", "space_group": "I4_1/acd", "property": "relaxed structure and ground state", "method": {"name": "optB88-vdW", "program": "VASP 6.6.1", "in_general": "The crystal is relaxed with density functional theory in VASP, a plane-wave PAW code, using optB88-vdW, a nonlocal van der Waals functional, with spin. DFT starts from a learned potential's guess (PET-MAD or PET-OMat) where that lies near the starting structure, and from the starting structure too where the guess goes far. A few collinear magnetic orders are tried wherever a moment survives, and the relaxation keeps the starting symmetry unless such an order lowers it. All this is at 0 K, for perfectly ordered crystals, without zero-point energy, spin–orbit coupling or a Hubbard U. VASP gives the energies, forces and stresses, and our own optimiser moves the atoms and the cell, with the stress corrected for the finite cutoff."}, "values": {"volume_Å3_per_atom": 22.56, "density_g_per_cm3": 8.44, "formation_energy_eV_per_atom": -0.358, "band_gap_eV": 0.0, "magnetic_order": "none"}, "structure": {"origin_choice": 2, "cell": {"a": 6.594, "c": 24.901}, "sites": [["Pd", "16d", 0, 0.25, 0.3169], ["Sn", "16e", 0.2487, 0, 0.25], ["Sn", "16f", 0.1581, 0.4081, 0.125]], "relaxed_in": "optB88-vdW", "starting_structure": "a measured one from the Crystallography Open Database", "before_relaxation": {"space_group": "I4_1/acd", "origin_choice": 2, "cell": {"a": 6.491, "c": 24.353}, "sites": [["Pd", "16d", 0, 0.25, 0.3167], ["Sn", "16e", 0.2474, 0, 0.25], ["Sn", "16f", 0.1578, 0.4078, 0.125]]}}, "measured": ["Measured at an unlisted temperature: a = 6.491 Å and c = 24.353 Å (Solid State Sciences 6, 147, 2004; COD 1536200). The relaxed volume is 5.5% larger. In the measured cell, the relaxed fractional coordinates put every atom within 0.01 Å of its measured place."], "notes_on_the_results": {"notes": ["Relaxed PdSn₂: space group I4_1/acd, 24 atoms in the primitive cell, 22.56 Å³ per atom, 8.44 g/cm³", "Neighbours: Pd has 8 Sn (2 at 2.86 and 6 at 2.87 Å) and 1 Pd at 2.89 Å. Sn1 has 4 Pd (2 at 2.86 and 2 at 2.87 Å) and 6 Sn (2 at 3.23 and 4 at 3.30 Å). Sn2 has 4 Pd at 2.87 Å and 3 Sn (1 at 2.95 and 2 at 3.23 Å).", "Formation energy: −0.358 eV per atom, from fcc Pd (space group Fm-3m, ferromagnetic in optB88-vdW, unlike the real metal) and grey Sn (space group Fd-3m).", "Magnetism: no moments. No lower state came from starting with parallel spins.", "Band gap (optB88-vdW): none, so it is a metal. The density of states at the Fermi level, averaged over about 0.1 eV, is 0.40 per eV per atom."]}, "run_times": {"this_calculation": ["The learned potential PET-MAD, first guess at the structure, which DFT may not use (24 atoms): 11 s on 4 vCPUs (AMD EPYC).", "VASP, optB88-vdW single point, 4 runs (24 atoms): from 2.1 min (9 k-points, spin-polarised, light settings) to 8.6 min (100 k-points) on 32 vCPUs, summing to 23 min.", "The learned potential PET-OMat, finite-difference Hessian to precondition DFT's relaxation (24 atoms): 9 s on 4 vCPUs (Intel Xeon).", "VASP, optB88-vdW relaxation (24 atoms, 75 k-points, 4 steps): 28 min on 32 vCPUs (AMD EPYC).", "VASP, optB88-vdW single point with band energies (24 atoms, 100 k-points, bands at 49 k-points): 21 min on 32 vCPUs (Intel Xeon).", "Together these used 38 vCPU-hours."]}}